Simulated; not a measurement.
{"formula": "Cu4NiSi2S7", "space_group": "P1", "property": "vacancy", "of": {"defect": "Cu vacancy", "site": ["Cu", "1a", 0.4179, 0.8525, 0.2955], "charge": 0}, "method": {"name": "r²SCAN supercell, relaxed in a fixed cell", "program": "dft", "known_error": "In 25 pure metals the vacancy's energy was 0.3 eV from the measured one on average and up to 1.1 eV off, and five vacancies other than O's in compounds with a gap were 0.2 to 1.1 eV too low; no alloy or metallic compound was checked, and of magnetic compounds only two oxides, whose O vacancies were 0.3 and 0.9 eV too high."}, "notes": ["It is in an antiferromagnetic supercell of 84 atoms that repeats every 10.5 Å.", "In the compound the chemical potential of Cu is at most its element's, and wherever it is lower, the vacancy costs less by as much.", "This functional tends to spread holes that may really be localised, with a distortion and a deep level, and no starting structure was made to localise a single one.", "Only the neutral defect was calculated, though in a crystal with a gap a charged one may cost less.", "An element's sites are numbered in the order in which the structure lists them.", "The remaining notes are on the crystal's structure and ground state.", "r²SCAN can choose the wrong magnetic order, or give one to a crystal that really has none."], "caution": "The crystal's structure or ground state is in some doubt; see the notes after the results.", "values": {"formation_energy_with_its_atom_put_in_its_element_eV": 0.52, "the_same_with_no_atom_moved_eV": 0.69, "element_as": "fcc Cu (space group Fm-3m)", "change_of_net_moment_muB": null}, "structure": {"cell": {"a": 5.259, "b": 6.297, "c": 8.149, "alpha": 97.34, "beta": 91.12, "gamma": 114.22}, "sites": [["Cu", "1a", 0, 0, 0], ["Cu", "1a", 0.13, 0.2935, 0.4271], ["Cu", "1a", 0.4179, 0.8525, 0.2955], ["Cu", "1a", 0.5774, 0.1567, 0.7214], ["Ni", "1a", 0.3073, 0.6054, 0.8704], ["Si", "1a", 0.7184, 0.4239, 0.1436], ["Si", "1a", 0.8825, 0.7225, 0.5755], ["S", "1a", 0.0859, 0.7016, 0.0808], ["S", "1a", 0.2361, 0.0014, 0.507], ["S", "1a", 0.4003, 0.3008, 0.9424], ["S", "1a", 0.5589, 0.5693, 0.3618], ["S", "1a", 0.6937, 0.8561, 0.7685], ["S", "1a", 0.8019, 0.1437, 0.2093], ["S", "1a", 0.9748, 0.4462, 0.6494]], "relaxed_in": "r²SCAN", "starting_structure": "a measured one from the Crystallography Open Database"}, "ground_state": {"method": "r²SCAN", "program": "dft", "energy_above_hull_meV_per_atom": 4, "magnetic_order": "antiferromagnetic"}, "notes_on_the_results": {"notes": ["Of the sites that DFT relaxed, the cheapest is Cu3.", "Relaxing moves the nearest atoms: 4 S by 0.07 Å inwards on average.", "It has no net moment in this cell, where both spins share an odd number of electrons equally, though a lone vacancy would have at least one unpaired. The crystal's gap in r²SCAN is 0.21 eV, and the vacancy leaves 1.0 holes in the valence band or near it. Electrons or holes crowd the band of so small a cell, and an estimate of that, 0.11 eV, has been taken off the energy. Even so, the vacancy's energy can lie 0.5 eV from a lone one's.", "A learned potential (PET-OMat) gave DFT its first guesses, and found no other low minimum by pushing the atoms around this vacancy. Also relaxed: Cu2, 0.03 eV higher (its largest move is S's 0.09 Å); Cu1, 0.12 eV higher (its largest move is S's 0.09 Å); Cu4, 0.15 eV higher (its largest move is S's 0.09 Å).", "The remaining notes are on the crystal's structure and ground state.", "The crystal's relaxation began in space group C2 with 14 atoms in the primitive cell, and didn't keep that symmetry.", "The pattern of the opposed spins is in doubt, since the order that was lowest in rougher runs seems to lack a change of structure by which the ground state gained.", "Calculated moments can open a gap as narrow as this crystal's in one that is really a metal, as r²SCAN's do in TaSe₂, though a real gap may also be wider."]}, "run_times": {"this_property": ["The learned potential PET-OMat, relaxations of a supercell with a vacancy (83 atoms, 4 defect positions): 54 s on 16 vCPUs (Intel Xeon).", "r²SCAN relaxation in a fixed cell, 5 runs (8 k-points, spin-polarised): from 2.1 min (83 atoms, 4 steps) to 3.6 min (83 atoms, 5 steps) on 16 vCPUs (Intel Xeon), summing to 14 min.", "r²SCAN single point, 14 runs (spin-polarised): from 54 s (83 atoms, 8 k-points) to 8.2 min (83 atoms, 32 k-points) on 16 vCPUs, summing to 41 min.", "Together these used 15 vCPU-hours.", "Its runs, timed or not, include those on the perfect crystal, but not any shared ones behind its element's energy."]}}